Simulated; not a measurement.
{"formula": "HfPdGa", "space_group": "P-62c", "property": "relaxed structure and formation energy", "method": {"name": "r²SCAN", "program": "dft", "known_error": "On alloys and other crystals with few anions or none in our tests, it missed measured formation enthalpies by 0.05 eV per atom and volumes by 1.5% on average. Its competing phases and elements may have used one too. Put on one zero, their energies agreed within 0.13 meV per atom in nine of ten, but about one magnetic run in fifty ended in another state."}, "notes": ["A learned potential took the relaxation's first steps, and DFT finished it. No distortion of lower symmetry was looked for, except any that an order of spins or orbitals brings, so the crystal may be unstable against one.", "The values with spin–orbit coupling rest on a further run, with no atom moved. All the others leave it out.", "The hull is built from a list of measured and predicted phases of these elements, in the same method. Most of those were relaxed by a learned potential and then loosely by DFT, which in a few left the potential's cell as it was.", "In our tests the cohesive energies of 22 transition metals missed by 0.4 eV per atom on average, and a compound carries its elements' errors in proportion.", "The states at the Fermi level are averaged over about 0.1 eV.", "A label such as Pd1 counts that element's sites, in the structure's order."], "structure": {"cell": {"a": 7.152, "c": 6.922}, "sites": [["Hf", "6h", 0.0216, 0.409, 0.25], ["Pd", "2b", 0, 0, 0.25], ["Pd", "4f", "1/3", "2/3", 0.5318], ["Ga", "6g", 0.7314, 0, 0]], "relaxed_in": "r²SCAN", "before_relaxation": {"source": "a measured one from the Crystallography Open Database", "space_group": "P-62c", "cell": {"a": 7.157, "c": 6.894}, "sites": [["Hf", "6h", 0.0206, 0.4087, 0.25], ["Pd", "2b", 0, 0, 0.25], ["Pd", "4f", "1/3", "2/3", 0.5304], ["Ga", "6g", 0.7318, 0, 0]]}}, "values": {"formation_energy_eV_per_atom": -0.749, "energy_above_hull_meV_per_atom": 5, "cohesive_energy_eV_per_atom": 5.18, "band_gap_eV": 0.0, "states_at_fermi_level_per_eV_per_atom": 0.34, "unenhanced_sommerfeld_coefficient_mJ_per_K2_per_mol_of_atoms": 0.81, "density_g_per_cm3": 11.52, "volume_Å3_per_atom": 17.04, "magnetic_order": "none", "formation_energy_with_spin_orbit_eV_per_atom": -0.749, "band_gap_with_spin_orbit_eV": 0.0, "states_at_fermi_level_with_spin_orbit_per_eV_per_atom": 0.34, "dimensions_of_bonding": 3, "is_polar": false, "nearest_neighbours_Å": {"Pd–Ga": 2.59, "Hf–Pd": 2.77}, "neighbours": {"Hf": "5 Pd (2 at 2.77, 2 at 2.84 and 1 at 2.85 Å), 6 Ga (2 at 2.95, 2 at 2.98 and 2 at 3.13 Å) and 4 Hf (2 at 3.47 and 2 at 3.57 Å)", "Pd1": "6 Ga at 2.59 Å and 3 Hf at 2.85 Å", "Pd2": "3 Ga at 2.66 Å, 6 Hf (3 at 2.77 and 3 at 2.84 Å) and 1 Pd at 3.02 Å", "Ga": "4 Pd (2 at 2.59 and 2 at 2.66 Å) and 6 Hf (2 at 2.95, 2 at 2.98 and 2 at 3.13 Å)"}, "shortest_distances_of_other_pairs_Å": {"Ga–Ga": 3.33}, "lowest_mixture_of_other_formulas": [{"formula": "Hf2PdGa2", "space_group": "P4/mbm", "share_of_atoms": 0.714, "formation_energy_eV_per_atom": -0.692, "structure_is_from": "Alexandria"}, {"formula": "HfPd3", "space_group": "P6_3/mmc", "share_of_atoms": 0.191, "formation_energy_eV_per_atom": -0.881, "structure_is_from": "the Materials Project"}, {"formula": "PdGa", "space_group": "P2_13", "share_of_atoms": 0.095, "formation_energy_eV_per_atom": -0.656, "structure_is_from": "the Materials Project"}], "energy_above_that_mixture_meV_per_atom": -25}, "measured": ["Measured at 295 K: a = 7.157 Å and c = 6.894 Å (Demchyna et al., Zeitschrift für Kristallographie - New Crystal Structures 221, 427, 2006; COD 8102958). The relaxed volume is 0.3% larger. In the measured cell, the relaxed fractional coordinates put every atom within 0.01 Å of its measured place.", "Measured: volume 16.99 Å³/atom (293 K, diffraction)."], "notes_on_the_results": {"notes": ["The formation energy is relative to hcp Hf, fcc Pd (ferromagnetic in r²SCAN, unlike the real metal; the moments lower it by about 10 meV per atom) and α-Ga.", "The crystal lies 5 meV per atom above another structure of this formula, one built by analogy with a form of HfPdGe, in space group P2_1/m. That structure has a formation energy of −0.755 eV per atom and 16.8 Å³ per atom, and is listed with 18 atoms in its primitive cell. On its own mesh of k-points, that structure's gap is zero in r²SCAN.", "The relaxed crystal is itself among the listed phases, one from the Materials Project, and the Materials Project or the COD lists a sample in its space group.", "No lower state came from starting with parallel spins."]}, "run_times": {"relaxation_and_ground_state": ["r²SCAN single point, 5 runs (18 atoms): from 19 s (5×5×5 k-mesh, light settings) to 61 s (4×4×4 k-mesh, spin-polarised) on 4 vCPUs (AMD EPYC), summing to 3.6 min.", "r²SCAN relaxation (18 atoms, 162 k-points, 5 steps): 30 s on 16 vCPUs (AMD EPYC).", "r²SCAN single point with band energies (18 atoms, 6×6×6 k-mesh, bands at 84 k-points): 40 s on 16 vCPUs (AMD EPYC).", "r²SCAN single point with density of states (18 atoms, 80 k-points, 640-point k-mesh for the density of states): 28 s on 16 vCPUs (AMD EPYC).", "r²SCAN+SOC single point with density of states (18 atoms, 80 k-points, 640-point k-mesh for the density of states): 82 s on 16 vCPUs (AMD EPYC).", "Together these used 62 vCPU-minutes."]}}